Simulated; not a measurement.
{"formula": "SrCu2GeSe4", "space_group": "I222", "property": "Bader charges", "method": {"name": "r²SCAN, with Bader's analysis of the density", "program": "our DFT code", "known_error": "In our tests on over 100 crystals, our DFT code's and VASP's mean charges of an element differed by 0.01 e in the median, and by about 0.3 e at most, in perchlorates, where our DFT code's match a calculation with all the electrons."}, "notes": ["A Bader charge is not an oxidation state: in a salt it's usually smaller, and in an alloy it also counts how the atoms share the space.", "Our own script averages the atoms' charges, and gives any maximum of the density on a bond between two like atoms of a non-metal or metalloid to those atoms.", "The remaining notes are on the crystal's structure and ground state.", "r²SCAN puts Cu's and Ag's filled d levels too high, so such a compound's gap is typically 0.6 to 1.1 eV too narrow, and can close."], "structure": {"cell": {"a": 6.567, "b": 7.32, "c": 8.049}, "sites": [["Sr", "2a", 0, 0, 0], ["Cu", "4j", 0, 0.5, 0.1637], ["Ge", "2c", 0, 0, 0.5], ["Se", "8k", 0.2125, 0.1836, 0.6707]], "relaxed_in": "r²SCAN", "starting_structure": "a calculated one from the Alexandria database"}, "values": {"mean_charges_e": {"Sr": 1.57, "Cu": 0.35, "Ge": 1.02, "Se": -0.82}, "mean_basin_volumes_Å3": {"Sr": 20.2, "Cu": 16.5, "Ge": 15.0, "Se": 31.3}}, "ground_state": {"method": "r²SCAN", "program": "our DFT code", "energy_above_hull_meV_per_atom": 58, "magnetic_order": "none"}, "notes_on_the_results": {"notes": ["The remaining notes are on the crystal's structure and ground state.", "Another structure of this formula, one from the Materials Project in space group Ama2, lies 47 meV per atom below the crystal."]}, "run_times": {"this_property": ["Our DFT code, r²SCAN single point with Bader charges (8 atoms, 500 k-points): 41 s on 4 vCPUs (AMD EPYC)."]}}